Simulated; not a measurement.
{"formula": "Cs3(AsF6)F", "space_group": "P4/mbm", "property": "magnetic ground state among collinear orders", "method": {"name": "r²SCAN", "program": "dft", "known_error": "On insulators without a U in our tests, it told rightly whether a magnet has a net moment or is an antiferromagnet in 124 of 135, missed measured ordered moments by 0.4 μB on average, and gave an order to 9 of 22 that really have none. Its competing phases and elements may have used any of our builds. Put on one zero, their energies agreed within 0.13 meV per atom in nine of ten, but about one magnetic run in fifty ended in another state."}, "notes": ["The moments are spins alone, and a site's is that within a sphere whose radius is about 0.4 of its atom's shortest bond.", "A label such as F2 counts that element's sites, in the structure's order."], "caution": "Some of these results are doubtful; see the notes after them.", "structure": {"cell": {"a": 8.441, "c": 6.333}, "sites": [["Cs", "2a", 0, 0, 0], ["Cs", "4h", 0.1911, 0.6911, 0.5], ["As", "2d", 0, 0.5, 0], ["F", "2b", 0, 0, 0.5], ["F", "4g", 0.1585, 0.6585, 0], ["F", "8k", 0.3889, 0.8889, 0.2141]], "relaxed_in": "r²SCAN", "starting_structure": "a calculated one from the Alexandria database"}, "values": {"magnetic_order": "antiferromagnetic", "kind_of_order_is_decided_in_this_method": true, "net_moment_μB_per_formula_unit": 0.0, "site_moments_μB": {"As": [0.2, -0.2], "F2": [0.11, -0.11], "F3": [0.1, -0.1]}, "list_of_orders": [{"order": "the ground state's order (spins opposed in all of the As–As pairs at 5.97 Å and none at 6.33 Å)", "energy_meV_per_magnetic_atom": -1.3}, {"order": "spins opposed in all of the As–As pairs at 5.97 Å and all at 6.33 Å", "energy_meV_per_magnetic_atom": -1.2}, {"order": "spins opposed in half of the As–As pairs at 5.97 Å and all at 6.33 Å", "energy_meV_per_magnetic_atom": -0.8}, {"order": "spins opposed in half of the As–As pairs at 5.97 Å and none at 6.33 Å", "energy_meV_per_magnetic_atom": -0.7}, {"order": "parallel spins", "energy_meV_per_magnetic_atom": 0}]}, "ground_state": {"method": "r²SCAN", "program": "dft", "energy_above_hull_meV_per_atom": 67}, "notes_on_the_results": {"notes": ["By their coarse meshes of k-points, the list's energies can be several meV off.", "Spins are parallel out to 3.79 Å, and opposed in all of the As–F2 pairs at 4.08 Å and in all of the F2–F2 pairs at 4.49 Å. The spins form (100) layers 1.3 to 1.5 Å apart, three up and three down.", "This is the lowest state found from seven collinear starts. The list's distances and energies, per magnetic atom, are from rougher runs with fewer k-points, on the structure relaxed from parallel spins. With the full k-points, and relaxed only where that promised a gain, this state lies 1.3 meV per magnetic atom below parallel spins. Relaxing this order promised next to no gain, so its structure is the one to which the parallel start relaxed. The list leaves out further states, from −0.3 up. The atoms that count as magnetic here are all of the As and 2/7 of the F.", "Where a spin is spread over several atoms, as here, the gap in r²SCAN was typically about half of HSE06's in our tests."]}}